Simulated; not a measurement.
{"formula": "Ca2CdO2Cl2", "space_group": "C2/m", "property": "spin–orbit splittings at the band edges", "method": {"name": "r²SCAN with spin–orbit coupling", "program": "dft", "known_error": "In our tests on 11 semiconductors with no atom heavier than tellurium, r²SCAN's split-off energies were typically 5% under the measured ones (in Carrier and Wei, arXiv:cond-mat/0403409), while its gaps are usually too narrow, and its spin splittings have had only one test against measurement (Sakano et al., arXiv:1205.3005)."}, "notes": ["The bands, and so the gap, were made self-consistent with spin–orbit coupling, with no atom moved.", "The crystal has an inversion, which with time reversal keeps every level twofold, so no band's spins are split.", "Coordinates of k are in the reciprocal axes of the conventional cell.", "The remaining notes are on the crystal's structure and ground state.", "The gap in r²SCAN is typically 20 to 30% too narrow, by our tests."], "structure": {"cell": {"a": 12.754, "b": 3.772, "c": 6.72, "beta": 120.3}, "sites": [["Ca", "4i", 0.227, 0, 0.7718], ["Cd", "2a", 0, 0, 0], ["O", "4i", 0.1703, 0, 0.0397], ["Cl", "4i", 0.3983, 0, 0.6042]], "relaxed_in": "r²SCAN", "starting_structure": "a calculated one, made by putting other elements into a structure from the Materials Project or the Crystallography Open Database and relaxing it with the learned potential PET-OMat"}, "values": {"r²SCAN_gap_without_the_coupling_eV": 3.96, "r²SCAN_gap_with_the_coupling_eV": 3.96, "valence_top_at": "near k = (0.92, 0, 0.08)", "conduction_bottom_at": "Γ", "valence_spin_splitting_meV": 0, "valence_spin_splitting_coefficient_α_eV_Å": 0, "conduction_spin_splitting_meV": 0, "conduction_spin_splitting_coefficient_α_eV_Å": 0}, "ground_state": {"method": "r²SCAN", "program": "dft", "energy_above_hull_meV_per_atom": 24, "magnetic_order": "none"}, "notes_on_the_results": {"notes": ["Without the coupling, neither edge is a threefold level that lies clear of the other bands, so no split-off energy is given."]}, "run_times": {"this_property": ["r²SCAN+SOC single point with band energies (7 atoms, 72 k-points, with a search for the band edges over many further k-points): 8 s on 16 vCPUs (AMD EPYC)."]}}